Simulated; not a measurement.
{"formula": "NaFeVSe3", "space_group": "P2_1/m", "property": "orbital make-up of the electronic states", "method": {"name": "r²SCAN, with Löwdin's projections of the states", "program": "our DFT code", "known_error": "In our tests on 61 crystals, our DFT code and VASP agreed within 0.05 eV on a centre and 1 point on a share nine times in ten, but another choice of orbitals often changes a share by 10 to 60% of itself, and typically moves a centre by 0.1 eV, or by 0.3 for an early metal's d and 0.7 for a metal's p."}, "notes": ["Our DFT code projects the states on free atoms' orbitals, made orthogonal by Löwdin's method, and our own script averages over energy, so counts and shares are approximate.", "A shell's centre is the mean energy of the middle 80% of its filled states, over all its element's atoms, and its marks are the means around their 10% and 90% points. Its count includes its share of the bonds, so a formally empty shell has one too.", "Energies are from the Fermi level, and states are counted down to −12 eV, or −17 for V 3d and Se 4p. A shell may have gaps between its marks, so its centre is a mean and needn't be a level. Weight in a distant band can pull a mark far out, and the centre too.", "Densities of states are of both spins, and are converged to about 5%, except beside narrow peaks and in dips. Those at the Fermi level are averaged over about 0.1 eV, so beside a steep edge they take in its tail.", "The rest of the states lies in shells that aren't named, such as most elements' outer s, or in no orbital, as between the atoms. Most metals' empty p shells aren't projected on, so their neighbours' counts and shares take in part of that weight.", "These states are calculated without spin–orbit coupling, which would split Se 4p.", "The remaining notes are on the crystal's structure and ground state.", "Without a U, r²SCAN can turn an insulating sulfide or selenide with moments into a metal, as r²SCAN did GaV₄S₈ in our tests, though most such metals had no gap in HSE06 either.", "r²SCAN can give a metal moments that are too large, or that the real one lacks, and can choose the wrong order."], "caution": "The crystal's structure or ground state is in some doubt; see the notes after the results.", "structure": {"cell": {"a": 7.822, "b": 3.657, "c": 9.291, "beta": 109.07}, "sites": [["Na", "2e", 0.2639, 0.25, 0.2398], ["Fe", "2e", 0.4176, 0.25, 0.9015], ["V", "2e", 0.8167, 0.25, 0.3377], ["Se", "2e", 0.4049, 0.25, 0.6433], ["Se", "2e", 0.7584, 0.25, 0.0424], ["Se", "2e", 0.9429, 0.25, 0.6326]], "relaxed_in": "r²SCAN", "starting_structure": "a calculated one from the Alexandria database"}, "values": {"filled_shells": {"Fe 3d": {"electrons_per_atom": 6.5, "centre_eV": -3.24, "lower_mark_eV": -5.1, "upper_mark_eV": -0.8}, "V 3d": {"electrons_per_atom": 3.7, "centre_eV": -1.86, "lower_mark_eV": -4.7, "upper_mark_eV": -0.4}, "Se 4p": {"electrons_per_atom": 4.8, "centre_eV": -3.12, "lower_mark_eV": -5.1, "upper_mark_eV": -1.1}}, "states_at_the_fermi_level_per_eV_per_atom": 0.17, "mean_states_per_eV_per_atom_in_ranges_from_the_fermi_level": {"−1.5 to 0 eV": 0.63, "−0.3 to 0 eV": 0.29, "0 to 0.3 eV": 0.18, "0 to 1.5 eV": 0.36}, "shares_at_the_fermi_level_percent": {"Se 4p": 35, "V 3d": 33, "Fe 3d": 29, "the rest": 3}, "states_at_the_fermi_level_per_eV_per_atom_of_its_element": {"Fe 3d": 0.29, "V 3d": 0.33, "Se 4p": 0.12}}, "ground_state": {"method": "r²SCAN", "program": "our DFT code", "energy_above_hull_meV_per_atom": 19, "magnetic_order": "ferrimagnetic", "kind_of_order_is_decided_in_this_method": false}, "notes_on_the_results": {"notes": ["Within 1.5 eV of the Fermi level the density of states, per eV and atom and averaged over about 0.1 eV, is highest (0.84) at −0.85 eV. Within 1.5 eV of the Fermi level it is lowest (0.15) at +0.10 eV.", "The remaining notes are on the crystal's structure and ground state.", "The magnetic order is undecided, since the lowest states are too close to rank with confidence."]}, "run_times": {"this_property": ["Our DFT code, r²SCAN single point with density of states (12 atoms, 200 k-points, 1,296-point k-mesh for the density of states, spin-polarised): 3.1 min on 16 vCPUs (Intel Xeon)."]}}